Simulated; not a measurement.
{"formula": "CuV2F12", "space_group": "P-1", "property": "relaxed structure and formation energy", "method": {"name": "r²SCAN+U+rVV10 (U = 3 eV on Cu and 1 eV on V)", "program": "dft", "known_error": "On oxides, oxysalts and halides of mono- and divalent Cu in our tests, each left out of the fit of its elements' energies, it missed measured formation enthalpies by 0.02 eV per atom on average. Its competing phases and elements may have used one too. Put on one zero, their energies agreed within 0.13 meV per atom in nine of ten, but about one magnetic run in fifty ended in another state."}, "notes": ["The hull is built from a list of measured and predicted phases of these elements, in the same method. Most of those were relaxed by a learned potential and then loosely by DFT, which in a few left the potential's cell as it was.", "The energies of the metals with a U, and of O₂, F₂ and Cl₂, each have a shift that is fitted to measured formation enthalpies.", "In our tests on fluorides of Cr and Co, the method favoured the metal's higher valence by about 0.2 eV per metal atom, which bears on the energy above the hull.", "A label such as F1 counts that element's sites, in the structure's order.", "The formation energy is relative to Cu's fitted energy, V's fitted energy and F₂'s fitted energy.", "Our list of phases has no other structure of this formula, so none was compared.", "In our tests on five chlorides and bromides, the gap in r²SCAN with a U was up to 1.5 eV too narrow. We have tested no fluoride, whose gap may be several eV too narrow.", "r²SCAN+U+rVV10 can choose the wrong magnetic order, or give one to a crystal that really has none."], "caution": "Some of these results are doubtful; see the notes after them.", "values": {"formation_energy_eV_per_atom": -2.61, "energy_above_hull_meV_per_atom": 0, "band_gap_eV": 2.38, "gap_is_direct": true, "least_direct_gap_eV": 2.38, "density_g_per_cm3": 3.63, "volume_Å3_per_atom": 11.98, "magnetic_order": "ferromagnetic", "kind_of_order_is_decided_in_this_method": false, "net_moment_μB_per_formula_unit": 1.0, "dimensions_of_bonding": 2, "is_polar": false, "nearest_neighbours_Å": {"V–F": 1.71, "Cu–F": 1.9}, "neighbours": {"Cu": "6 F (2 at 1.90, 2 at 1.93 and 2 at 2.22 Å) [CuF₆ octahedron, uneven bonds]", "V": "6 F at 1.71 to 1.91 Å [VF₆ octahedron, uneven bonds, angles 84 to 96°]", "F1, F3 and F5": "1 V at 1.71 to 1.73 Å", "F2 and F4": "1 Cu at 1.90 to 1.93 Å and 1 V at 1.89 to 1.91 Å (Cu–F–V 138 to 139°)", "F6": "1 V at 1.79 Å and 1 Cu at 2.22 Å (V–F–Cu 144°)"}, "shortest_distances_of_other_pairs_Å": {"Cu–V": 3.57}, "lowest_mixture_of_other_formulas": [{"formula": "VF5", "space_group": "Pnma", "share_of_atoms": 0.8, "formation_energy_eV_per_atom": -2.775, "structure_is_from": "the Materials Project"}, {"formula": "CuF2", "space_group": "P2_1/c", "share_of_atoms": 0.2, "formation_energy_eV_per_atom": -1.88, "structure_is_from": "the Materials Project"}], "energy_above_that_mixture_meV_per_atom": -14}, "structure": {"cell": {"a": 4.825, "b": 5.138, "c": 8.444, "alpha": 75.36, "beta": 88.1, "gamma": 63.05}, "sites": [["Cu", "1a", 0, 0, 0], ["V", "2i", 0.2289, 0.5116, 0.732], ["F", "2i", 0.17, 0.2671, 0.2795], ["F", "2i", 0.1937, 0.2556, 0.9313], ["F", "2i", 0.2062, 0.2697, 0.6315], ["F", "2i", 0.2592, 0.7376, 0.8694], ["F", "2i", 0.2858, 0.7404, 0.5624], ["F", "2i", 0.3593, 0.715, 0.2118]], "relaxed_in": "r²SCAN+U+rVV10 (U = 3 eV on Cu and 1 eV on V)", "before_relaxation": {"source": "a guess, made by putting other elements into another crystal's structure, and relaxing or resizing it with learned potentials", "space_group": "P-1", "cell": {"a": 5.075, "b": 5.158, "c": 8.821, "alpha": 76.47, "beta": 88.21, "gamma": 62.41}, "sites": [["Cu", "1a", 0, 0, 0], ["V", "2i", 0.2493, 0.4857, 0.7466], ["F", "2i", 0.1376, 0.2942, 0.2724], ["F", "2i", 0.1992, 0.236, 0.9331], ["F", "2i", 0.2496, 0.2311, 0.6497], ["F", "2i", 0.2573, 0.7164, 0.8834], ["F", "2i", 0.3104, 0.7126, 0.5881], ["F", "2i", 0.3563, 0.7336, 0.1918]]}}, "notes_on_the_results": {"notes": ["DFT reaches this structure both by itself and after a learned potential has taken the relaxation's first steps. No distortion of lower symmetry was looked for, except any that an order of spins or orbitals brings, so the crystal may be unstable against one.", "The lowest orders that were compared lie within 1 meV per magnetic atom of each other, so in this method the crystal would order only below about 10 K, if at all, unless other pairs of spins couple more strongly.", "The strongest bonds, judged by their lengths, form layers, and the shortest contact between those is F–F at 2.80 Å.", "The magnetic order is undecided, since the lowest states are too close to rank with confidence.", "Occupations of the d shells' natural orbitals, out of 1 for each spin, with U = 3 eV on Cu and 1 eV on V: Cu, majority 0.99 × 5 and minority 1.00, 0.99 × 3, 0.19; V, 0.34 × 2, 0.26 × 2, 0.25 in both spins.", "The electrons with a U may settle in several states, and this is the lowest that a search found in this cell.", "The band gap is direct, at a point near k = (−0.41, 0.19, 0.38). Both edges of the gap belong to the minority spin. The valence bands are as high at the zone-boundary point k = (0.5, 0, −0.5), to within 0.01 eV. Here k is in the reciprocal axes of the conventional cell."]}, "run_times": {"relaxation_and_ground_state": ["The learned potential PET-OMat, first guess at the structure, which DFT may not use (15 atoms): 12 s on 4 vCPUs (AMD EPYC).", "r²SCAN+U+rVV10 single point, 17 runs (spin-polarised): from 10 s (15 atoms, 60 k-points) to 20 s (30 atoms, 40 k-points, light settings) on 16 vCPUs (AMD EPYC), summing to 4.0 min.", "r²SCAN+U+rVV10 single point, 3 runs (15 atoms, light settings): from 12 s (75 k-points) to 16 s (32 k-points, spin-polarised) on 4 vCPUs (AMD EPYC), summing to 44 s.", "r²SCAN+U+rVV10 search for the lowest filling of the orbitals, 3 runs (15 atoms, 18 k-points, spin-polarised, light settings): 25 to 49 s each on 4 vCPUs (AMD EPYC), summing to 2.0 min.", "r²SCAN+U+rVV10 relaxation, 5 runs (spin-polarised): from 13 s (15 atoms, 75 k-points, 2 steps) to 90 s (30 atoms, 112 k-points, 2 steps) on 16 vCPUs (AMD EPYC), summing to 3.0 min.", "r²SCAN+U+rVV10 single point with band energies, 3 runs (15 atoms, 224 k-points, spin-polarised): from 15 s (bands at 15 k-points) to 36 s (bands at 195 k-points) on 16 vCPUs (AMD EPYC), summing to 76 s.", "Together these used 2.4 vCPU-hours."]}}